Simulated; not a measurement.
{"formula": "BaTeF6", "space_group": "Fdd2", "property": "Pockels effect", "method": {"name": "r²SCAN perturbation theory for χ⁽²⁾, the Raman tensors, the Born charges and the vibrations at Γ, in a clamped cell at 0 K and at low optical frequency", "program": "The DFT code, with our own scripts for combining those by Veithen, Gonze and Ghosez's formula", "known_error": "In our tests on ten bulk crystals with gaps over 1.5 eV in r²SCAN, a main entry was typically 16% from the measured one and 0.6 to 1.3 times it, but three or four times off against films of AlN and GaN, and other entries were rougher."}, "notes": ["r is in Voigt's notation, with x, y and z along a, b and c. Symmetry gives the entries that aren't listed, and all change sign in the inverted crystal.", "Each largest value is over all polarisations of the light and directions of the field. The field's sense, which isn't given, is the one that makes r positive, and its parts' signs follow that.", "A field E changes the refractive index n by −n³rE/2.", "The values leave out spin–orbit coupling.", "The remaining notes are on the crystal's structure and ground state.", "The gap of a halide in r²SCAN is typically 25 to 35% too narrow, by our tests.", "With spin–orbit coupling a gap in r²SCAN is usually too narrow, so it needn't be nearer the real one than the gap without."], "caution": "The crystal's structure or ground state is in some doubt; see the notes after the results.", "values": {"largest_r_pm_per_V": 2.54, "largest_n3r_pm_per_V": 9.44, "largest_n3r_over_the_permittivity_along_the_field_pm_per_V": 1.23, "of_the_largest_r": {"light_polarised": "at θ = 15° from z and φ = 90° from x", "field": "at θ = 20° from z and φ = 90° from x", "electrons_part_pm_per_V": 0.23, "ions_part_pm_per_V": 2.31, "clamped_permittivity_along_the_field": 7.77, "vibrations_that_give_most": [{"frequency_cm-1": 186, "part_pm_per_V": 0.79, "kinetic_energy": "97% on F"}, {"frequency_cm-1": 145, "part_pm_per_V": 0.74, "kinetic_energy": "90% on F"}, {"frequency_cm-1": 593, "part_pm_per_V": 0.48, "kinetic_energy": "90% on F and 10% on Te"}]}, "of_the_largest_n3r_over_the_permittivity": {"light_polarised": "along c", "field": "along c", "refractive_index": 1.548, "r_pm_per_V": 2.53, "electrons_part_pm_per_V": 0.21, "ions_part_pm_per_V": 2.32, "clamped_permittivity_along_the_field": 7.64, "vibrations_that_give_most": [{"frequency_cm-1": 186, "part_pm_per_V": 0.92, "kinetic_energy": "97% on F"}, {"frequency_cm-1": 145, "part_pm_per_V": 0.8, "kinetic_energy": "90% on F"}]}, "r_pm_per_V": {"r33": 2.53, "r42": 1.67, "r23": 0.53, "r51": 0.41, "r13": 0.07}, "electrons_parts_pm_per_V": {"r33": 0.21, "r42": 0.18, "r23": 0.17, "r51": -0.03, "r13": -0.03}, "ions_parts_pm_per_V": {"r33": 2.32, "r42": 1.49, "r23": 0.35, "r51": 0.45, "r13": 0.11}, "refractive_indices_for_light_polarised": {"along a": 1.568, "along b": 1.572, "along c": 1.548}}, "structure": {"cell": {"a": 15.105, "b": 15.254, "c": 8.956}, "sites": [["Ba", "16b", 0.0766, 0.116, 0], ["Te", "16b", 0.1061, 0.1433, 0.5613], ["F", "16b", 0.0053, 0.1584, 0.7067], ["F", "16b", 0.0186, 0.3932, 0.7512], ["F", "16b", 0.0848, 0.2657, 0.4949], ["F", "16b", 0.0831, 0.4482, 0.4594], ["F", "16b", 0.0901, 0.4572, 0.9697], ["F", "16b", 0.1096, 0.2992, 0.9553]], "relaxed_in": "r²SCAN", "starting_structure": "a measured one from the Crystallography Open Database"}, "ground_state": {"method": "r²SCAN", "program": "dft", "energy_above_hull_meV_per_atom": 0, "magnetic_order": "none"}, "notes_on_the_results": {"notes": ["The electrons' response keeps r²SCAN's own gap, which is about 6.0 eV on its k-mesh, though a mesh can miss the band edges. The cell is clamped, as above its acoustic resonances, so the part that a piezoelectric strain adds is left out.", "The product n³r is largest for about the same light and field as r.", "The remaining notes are on the crystal's structure and ground state.", "The ground state's band edges weren't searched for again with spin–orbit coupling, so its gap with that may be too wide."]}, "run_times": {"this_property": ["r²SCAN DFPT Raman tensors and χ⁽²⁾ with their ground state (32 atoms, 2×2×2 k-mesh, further k-points of its own for the field's response): 2.6 min on 16 vCPUs (AMD EPYC).", "r²SCAN DFPT Γ-point phonons, permittivity and Born charges with their ground state (32 atoms, 3×3×3 k-mesh, further k-points of its own for the field's response): 2.1 min on 16 vCPUs (AMD EPYC).", "Together these used 75 vCPU-minutes."]}}